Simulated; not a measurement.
{"title": "the first reaction of F₂ near the Si–Ge dimer bond of (*Ge)₂(*GeF)SiF, on Si(100)-(2×1), with one F on each dimer atom", "sort": "an etchant's first reaction at a bond", "process": "chemical etching, by neutral molecules or atoms in a vacuum, with no ions, light or solvent", "equation": "the surface + F₂(g) → F (on a further Si46) + F (on its neighbour Ge41 and a further Si50), with the surface's Ge41–Si50 parted", "notation": "A star marks an atom that is bound to the rest of the solid, a dot a dangling bond, and (g) one molecule or atom in the gas.", "surface": "Si(100)-(2×1), with one F on each dimer atom. Ge took the place of three of the Si atoms that bind the reacting atom to the solid.", "molecules": ["F₂, fluorine"], "method": {"slab": "The slab was cut from the bulk crystal, with 7 atomic layers and an H-capped back. The lowest 2 layers and their H are held. For this record DFT relaxed all but the 32 held atoms of the slab's 80 (Ge₃Si₅₃H₁₆F₈), in a periodic cell of 10.87 by 10.87 Å at 90° (1.18 nm²) that is 25 Å high.", "dft": "Plane-wave PAW DFT, with a cutoff of 570 eV (around which the plane waves fade out), a 2×2 mesh of k-points shifted from Γ by 0.5 and 0.5 of a step, Gaussian smearing of 0.01 eV and a dipole correction. Each gas is one molecule in a box, at the same cutoff. Structures were converged on r²SCAN+rVV10's own forces, to 0.03 eV/Å unless a doubt says otherwise, by our optimiser, in which a learned potential only chooses the next point. Each energy is then a single point with a search for lower electronic states, magnetic ones included. The values in HSE06-D3(BJ), rev-vdW-DF2 and RPBE are such single points on r²SCAN+rVV10's structures, and not those methods' own minima or saddles. RPBE has no dispersion term, so can put a state that dispersion binds, as it does a large adsorbed molecule, far too high.", "search": "Paths were searched with the potential PET-MAD (PET-MAD-S 1.6, learned from r²SCAN without spin), with D3(BJ) added. From 3 choices of reacting atoms it relaxed 80 poses with the bonds half made, tried to climb from 16 of them to saddles, and drove the bonds from 10 other starts, and found 10 paths, repeats included. The choices were of these sorts: end on; side on. 2 of the lowest paths were then tried in DFT. The record gives one that runs downhill from the gas if there is one, and otherwise the lowest, preferring those without side reactions. Each saddle has a negative curvature in DFT, and was followed down on both sides. A lower path, or another reaction altogether, may exist. Any barrier between the gas and the path's start wasn't searched for in DFT. Beside those counts, a second search from 40 new starts, with another learned potential, offered DFT no further path. Paths that begin after some other reaction were refused.", "zero_point_terms": "They are harmonic, from the vibrations of 9 atoms at and around the reacting bonds, with all the others held.", "warnings": "The optimiser's points go through the program's interface for dynamics, which can warn of a trajectory's energy whenever the search jumps to an unrelated structure. A real change of electronic state at a given structure shows against its single point, and is then listed as a doubt."}, "known_errors": ["Where 17 saddles from the same search were set against experiments, mostly for small molecules on silicon and metals, r²SCAN+rVV10's energy from the gas was off by 0.38 eV on average (70% of their mean size), and too low in 16. Against seven measured activation energies of eliminations from silanes, halodisilanes and germanes in the gas, r²SCAN+rVV10 with zero-point terms was off by 0.18 eV on average (8%), and missed our mark on the changes between like reactions (0.28 eV off, or about 100% of their mean size). On those molecules ωB97M-V (7%) and CCSD(T) (5%) met our marks. The highest step of one atom's removal didn't predict the measured activation energies of eight whole etches of Si and SiO₂, and missed our mark. Three of those, all by halogens or their atoms, had a stage for which no path to a stable product was found, and the other five were off by 0.8 eV on average (about 80%).", "In a random 44 steps with a whole barrier, a harder search from another seed moved that by a mean 0.04 eV (3%), and lowered no highest saddle by over 0.05 eV, but in two it found only a barrier 0.3 or 0.5 eV (5 or 48%) higher. Of eight with a partial or stray path, it lowered one by 1.05 eV (75% of those barriers' mean). Of 11 with no barrier, it gave a saddle in one. ", "Energies are electronic ones, extrapolated to no smearing, with no zero-point, thermal or entropy terms and no spin–orbit coupling. They hold for this slab and coverage, and the slab's size wasn't varied for this case.", "Only this bond was searched, so the etchant may react more easily at another. "], "doubts": ["Some of these results are doubtful; see the notes after them."], "reacting_bonds": {"mechanism_searched": "A search for the cleavage of just this bond found no path from the whole etchant and surface. So this one asked only for one F–F bond's parting beside it, and the equation tells what followed.", "how_the_search_began": "end on", "bonds_to_break": ["F81–F82"], "pairs_that_the_search_drew_together": ["Si49–F81"]}, "outcome": "One saddle was found on the path.", "values": [{"quantity": "barrier", "definition": "The energy of the saddle less that of the path's start.", "eV": {"r²SCAN+rVV10": 0.06, "HSE06-D3(BJ)": 0.11, "rev-vdW-DF2": 0.03, "RPBE": 0.09}, "agreement": "The slab's 3 methods with dispersion span 0.08 eV.", "zero_point_term_to_add_eV": {"r²SCAN+rVV10": -0.02}}, {"quantity": "saddle's energy from the gas", "definition": "The energy of the saddle less that of the reactants apart. It's negative where the saddle lies below the gas's level.", "eV": {"r²SCAN+rVV10": -0.14, "HSE06-D3(BJ)": 0.12, "rev-vdW-DF2": -0.07, "RPBE": 0.35}, "agreement": "The slab's 3 methods with dispersion disagree on the sign, and span 0.26 eV, or 186% of r²SCAN+rVV10's value. RPBE, without dispersion, has the opposite sign to r²SCAN+rVV10.", "zero_point_term_to_add_eV": {"r²SCAN+rVV10": 0.0}}, {"quantity": "reverse barrier", "definition": "The energy of the saddle less that of the path's end.", "eV": {"r²SCAN+rVV10": 5.72, "HSE06-D3(BJ)": 5.65, "rev-vdW-DF2": 5.55, "RPBE": 5.27}, "agreement": "The slab's 3 methods with dispersion span 0.17 eV, or 3% of r²SCAN+rVV10's value.", "zero_point_term_to_add_eV": {"r²SCAN+rVV10": -0.05}}, {"quantity": "largest rise", "definition": "Each method's own largest rise from one state to a later one, between the reactants and the products, among the states that it calculated. In r²SCAN+rVV10 it's from the path's start to the saddle.", "eV": {"r²SCAN+rVV10": 0.06, "HSE06-D3(BJ)": 0.12, "rev-vdW-DF2": 0.03, "RPBE": 0.35}, "agreement": "The slab's 3 methods with dispersion span 0.09 eV.", "zero_point_term_to_add_eV": {"r²SCAN+rVV10": -0.02}}, {"quantity": "adsorption energy", "definition": "The energy of the path's start less that of the reactants apart. It's negative where the gas binds, before it reacts. Only places near the reacting sites were searched.", "eV": {"r²SCAN+rVV10": -0.19, "HSE06-D3(BJ)": 0.01, "rev-vdW-DF2": -0.1, "RPBE": 0.26}, "agreement": "The slab's 3 methods with dispersion lie on both sides of zero, and span 0.20 eV, or 105% of r²SCAN+rVV10's value. RPBE, without dispersion, has the opposite sign to r²SCAN+rVV10.", "zero_point_term_to_add_eV": {"r²SCAN+rVV10": 0.03}}, {"quantity": "reaction energy", "definition": "The energy of the path's end less that of the reactants apart. It's negative where the step releases energy. The product is the minimum in which this path ends, and may not be the lowest.", "eV": {"r²SCAN+rVV10": -5.86, "HSE06-D3(BJ)": -5.52, "rev-vdW-DF2": -5.62, "RPBE": -4.91}, "agreement": "The slab's 3 methods with dispersion agree on the sign, and span 0.34 eV, or 6% of r²SCAN+rVV10's value. RPBE, without dispersion, has the same sign as r²SCAN+rVV10.", "zero_point_term_to_add_eV": {"r²SCAN+rVV10": 0.05}}], "rate_constants": {"about": "log₁₀ of rates in s⁻¹ over one saddle at one site, by harmonic transition-state theory. Each takes its method's energies, and r²SCAN+rVV10's quantum vibrations of the atoms that the zero-point terms cover, with those under 50 cm⁻¹ raised to that. The spread is that of the methods with dispersion. It isn't the whole error, since tunnelling, other paths, anharmonic motion and the other atoms' entropy are left out. None is given where a barrier is too low for the theory, or from a molecule that the method binds by under 3kT. They haven't been checked against measurements, and aren't rates of growth or etching.", "tables": [{"of": "From the gas over the saddle. It's for a free site and an ideal gas at 1 Torr, and holds while adsorbed molecules mostly desorb again. None is given where they would mostly fill the site.", "rates": [{"celsius": 25, "log10_per_second": {"r²SCAN+rVV10": null, "HSE06-D3(BJ)": 0.6, "rev-vdW-DF2": 3.9, "RPBE": -3.2}}, {"celsius": 250, "log10_per_second": {"r²SCAN+rVV10": 4.3, "HSE06-D3(BJ)": 1.8, "rev-vdW-DF2": 3.7, "RPBE": -0.4}, "spread_in_decades": 2.5}, {"celsius": 600, "log10_per_second": {"r²SCAN+rVV10": 4.1, "HSE06-D3(BJ)": 2.6, "rev-vdW-DF2": 3.7, "RPBE": 1.2}, "spread_in_decades": 1.5}]}, {"of": "Backwards from the path's end over the saddle.", "rates": [{"celsius": 25, "log10_per_second": {"r²SCAN+rVV10": -82.6, "HSE06-D3(BJ)": -81.3, "rev-vdW-DF2": -79.7, "RPBE": -74.9}, "spread_in_decades": 2.9}, {"celsius": 250, "log10_per_second": {"r²SCAN+rVV10": -41.1, "HSE06-D3(BJ)": -40.4, "rev-vdW-DF2": -39.5, "RPBE": -36.7}, "spread_in_decades": 1.6}, {"celsius": 600, "log10_per_second": {"r²SCAN+rVV10": -19.1, "HSE06-D3(BJ)": -18.6, "rev-vdW-DF2": -18.1, "RPBE": -16.4}, "spread_in_decades": 1.0}]}]}, "notes": ["In the potential, 10 of the 10 paths that were found reached the product with no saddle."], "states": {"about": "All of these are r²SCAN+rVV10's, unless a key names another method. An atom's number is its place in the cell, and a bonded neighbour is any atom within about 1.3 times the sum of the covalent radii, which at a saddle can be a mere contact. Energies count from the surface before the step, with any arriving gas far away. An imaginary wavenumber is from DFT's curvature along a direction that the optimiser's model gave, so its size is a lower limit. Bader's charges are left out where their basins were doubtful, and on a slab with covalent bonds between like atoms, where their signs can mislead. Löwdin's are on another scale, and are too positive by the electrons that their orbitals miss, as their mean shows. A slab's gap and edges are those of the whole thin slab at its k-points, surface states and underside included, so they aren't the material's own. Those points omit Γ, so they can overstate even the slab's gap, and serve only to compare states. Where a molecule has no bound empty level, its LUMO is a state of its box. The dipole is the whole cell's, and is positive where its positive end is on top.", "in_order": [{"state": "the surface before the step", "is": "a minimum", "bonded_neighbours_Å": {"Si49": "F73 1.60, Ge48 2.38, Ge41 2.38, Ge52 2.46"}, "loewdin_charges_e": {"Si49": 0.78, "mean of all atoms": 0.04}, "gap_eV": {"r²SCAN+rVV10": 1.44, "HSE06-D3(BJ)": 1.88}, "band_edges_from_the_vacuum_eV": {"r²SCAN+rVV10": {"highest_filled": -6.8, "lowest_empty": -5.36}, "HSE06-D3(BJ)": {"highest_filled": -7.17, "lowest_empty": -5.29}}, "dipole_e_Å": -1.08}, {"state": "the arriving gas", "is": "a molecule of F₂", "lengths_Å": {"F81–F82": 1.4}, "bonded_neighbours_Å": {"F81": "F82 1.40", "F82": "F81 1.40"}, "loewdin_charges_e": {"F81": 0.02, "F82": 0.02, "mean of all atoms": 0.02}, "homo_lumo_gap_eV": {"r²SCAN+rVV10": 4.73, "HSE06-D3(BJ)": 7.19}}, {"state": "the path's start", "is": "a minimum", "energy_eV": -0.19, "lengths_Å": {"F81–F82": 1.41, "Si49–F81": 3.71}, "bonded_neighbours_Å": {"Si49": "F73 1.60, Ge41 2.38, Ge48 2.38, Ge52 2.46", "F81": "F82 1.41", "F82": "F81 1.41"}, "loewdin_charges_e": {"Si49": 0.77, "F81": 0.01, "F82": 0.01, "mean of all atoms": 0.04}, "gap_eV": {"r²SCAN+rVV10": 0.97, "HSE06-D3(BJ)": 1.89}, "dipole_e_Å": -1.08}, {"state": "the saddle", "is": "a saddle", "energy_eV": -0.14, "lengths_Å": {"F81–F82": 1.43, "Si49–F81": 3.44}, "imaginary_wavenumber_per_cm": 133, "bonded_neighbours_Å": {"Si49": "F73 1.60, Ge48 2.38, Ge41 2.38, Ge52 2.46", "F81": "F82 1.43", "F82": "F81 1.43"}, "loewdin_charges_e": {"Si49": 0.78, "F81": -0.02, "F82": 0.01, "mean of all atoms": 0.04}, "gap_eV": {"r²SCAN+rVV10": 0.5, "HSE06-D3(BJ)": 1.57}, "dipole_e_Å": -1.1}, {"state": "the path's end", "is": "a minimum", "energy_eV": -5.86, "lengths_Å": {"F81–F82": 2.7, "Si49–F81": 3.07}, "bonded_neighbours_Å": {"Si49": "F73 1.59, Ge48 2.36, Ge41 2.38, Ge52 2.45", "F81": "Si50 1.65, Ge41 2.20", "F82": "Si46 1.67"}, "loewdin_charges_e": {"Si49": 0.79, "F81": -0.41, "F82": -0.51, "mean of all atoms": 0.05}, "gap_eV": {"r²SCAN+rVV10": 1.14, "HSE06-D3(BJ)": 1.56}, "dipole_e_Å": -1.13, "other_bonds_since_the_reactants": "Ge41–F81, Si46–F82 and Si50–F81 formed, and Ge41–Si50 parted"}]}, "structures": {"about": "Positions in Å of the reacting groups and the atoms that hold them, with the vacuum along +z. The minima and saddles are r²SCAN+rVV10's. The slab is periodic in its plane, so two bonded atoms may be printed a cell apart.", "the path's start": "Ge41 4.14 6.77 13.81; Si46 1.29 9.56 13.76; Ge48 1.40 4.03 13.77; Si49 3.21 4.94 15.02; Si50 6.04 7.66 14.96; Ge52 4.94 3.20 14.94; F73 2.82 5.28 16.52; F81 3.44 8.17 16.82; F82 2.04 8.13 16.79", "the saddle": "Ge41 4.15 6.77 13.81; Si46 1.28 9.55 13.78; Ge48 1.39 4.03 13.77; Si49 3.21 4.94 15.01; Si50 6.05 7.66 14.97; Ge52 4.94 3.20 14.93; F73 2.82 5.29 16.52; F81 3.30 8.15 16.23; F82 1.98 8.19 16.77", "the path's end": "Ge41 3.84 6.51 13.47; Si46 1.52 9.30 14.25; Ge48 1.32 3.95 13.73; Si49 3.11 4.84 14.99; Si50 6.43 7.78 15.28; Ge52 4.92 3.18 14.94; F73 2.80 5.39 16.44; F81 4.84 7.37 15.23; F82 2.33 8.37 15.37"}, "notes_on_the_results": {"doubts": ["By the path's end, Ge41–Si50 parted too. The search didn't ask for that, and the energies include it."]}, "run_times": ["r²SCAN+rVV10 relaxation, with the learned potential PET-MAD choosing the steps, 7 runs (80 to 82 atoms): 29 to 191 s each on 16 vCPUs (AMD EPYC, Intel Xeon).", "r²SCAN+rVV10 single point, with a search for lower electronic states, 10 runs (80 to 82 atoms): 52 to 182 s each on 16 vCPUs (AMD EPYC, Intel Xeon).", "search for the step's paths with the learned potential PET-MAD and D3(BJ), 2 runs (82 atoms): 594 to 3,819 s each on 16 vCPUs (AMD EPYC).", "starts for a second search with the learned potential PET-MAD and D3(BJ), 2 runs (82 atoms): 231 to 385 s each on 8 vCPUs (AMD EPYC).", "searches for saddles and their ends with a learned potential, and not DFT, 2 runs (82 atoms): 115 to 163 s each on one shared H100.", "search for the lowest product with the learned potential PET-MAD and D3(BJ) (82 atoms): 285 s on 16 vCPUs (AMD EPYC).", "r²SCAN+rVV10 relaxation of a molecule in the DFT code, with the learned potential PET-MAD choosing the steps (2 atoms): 16 s on 8 vCPUs (AMD EPYC).", "r²SCAN+rVV10 single point of a molecule in the DFT code, with a search for lower electronic states (2 atoms): 18 s on 8 vCPUs (AMD EPYC).", "rev-vdW-DF2 single point of a molecule in the DFT code, with a search for lower electronic states (2 atoms): 8 s on 8 vCPUs (AMD EPYC).", "RPBE single point of a molecule in the DFT code, with a search for lower electronic states (2 atoms): 5 s on 8 vCPUs (AMD EPYC).", "HSE06-D3(BJ) single point of a molecule in the DFT code, with a search for lower electronic states (2 atoms): 14 s on 8 vCPUs (AMD EPYC).", "ωB97M-V single point of a molecule in the DFT code, with a search for lower electronic states (2 atoms): 33 s on 8 vCPUs (AMD EPYC).", "rev-vdW-DF2 single point, with a search for lower electronic states, 3 runs (80 to 82 atoms): 48 to 92 s each on 16 vCPUs (Intel Xeon).", "RPBE single point, with a search for lower electronic states, 3 runs (80 to 82 atoms): 28 to 41 s each on 16 vCPUs (AMD EPYC).", "HSE06-D3(BJ) single point, with a search for lower electronic states, 3 runs (80 to 82 atoms): 15 to 26 s each on one H200.", "ωB97M-V single point, with a search for lower electronic states, 2 runs (80 to 82 atoms): 32 to 38 s each on one H200.", "r²SCAN+rVV10 force constants by finite differences in the DFT code, 6 runs (80 to 82 atoms): 738 to 1,014 s each on 16 vCPUs (AMD EPYC 9755).", "r²SCAN+rVV10 force constants by finite differences in the DFT code (2 atoms): 20 s on 8 vCPUs (AMD EPYC).", "r²SCAN+rVV10 search for saddles and their ends in the DFT code, with the learned potential PET-MAD choosing the steps (82 atoms): 2,199 s on 16 vCPUs (Intel Xeon).", "rev-vdW-DF2 single points on 3 structures in the DFT code, with a search for lower electronic states (82 atoms): 177 s on 16 vCPUs (AMD EPYC).", "RPBE single points on 3 structures in the DFT code, with a search for lower electronic states (82 atoms): 186 s on 16 vCPUs (Intel Xeon).", "HSE06-D3(BJ) single points on 3 structures in the DFT code, with a search for lower electronic states (82 atoms): 43 s on one H200.", "search for open lines to the bond with the learned potential PET-MAD and D3(BJ) (82 atoms): 303 s on 16 vCPUs (Intel Xeon).", "search for an intact product with the learned potential PET-MAD and D3(BJ) (82 atoms): 235 s on 16 vCPUs (AMD EPYC)."]}